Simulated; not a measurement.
{"formula": "V3AlB4", "space_group": "Pmmm", "property": "Bader charges", "method": {"name": "r²SCAN, with Bader's analysis of the density", "program": "our DFT code", "known_error": "In our tests on over 100 crystals, our DFT code's and VASP's mean charges of an element differed by 0.01 e in the median, and by about 0.3 e at most, in perchlorates, where our DFT code's match a calculation with all the electrons."}, "notes": ["Sites are numbered by element in the order of the structure's list, and are given only where an element's atoms differ by 0.05 e or more.", "A Bader charge is not an oxidation state: in a salt it's usually smaller, and in an alloy it also counts how the atoms share the space.", "Our own script averages the atoms' charges, and gives any maximum of the density on a bond between two like atoms of a non-metal or metalloid to those atoms.", "Electrons between the atoms, as in an electride, count as an atom's unless the density has a maximum there."], "caution": "The crystal's structure or ground state is in some doubt; see the notes after the results.", "structure": {"cell": {"a": 2.966, "b": 3.049, "c": 8.16}, "sites": [["V", "1a", 0, 0, 0], ["V", "2s", 0.5, 0, 0.2984], ["Al", "1g", 0, 0.5, 0.5], ["B", "2r", 0, 0.5, 0.2189], ["B", "2t", 0.5, 0.5, 0.1069]], "relaxed_in": "r²SCAN", "starting_structure": "a calculated one from the Open Quantum Materials Database"}, "values": {"mean_charges_e": {"V": 1.03, "Al": 1.02, "B": -1.03}, "charges_of_unlike_sites_e": {"V1": 1.32, "V2": 0.89, "B1": -1.32, "B2": -0.73}, "mean_basin_volumes_Å3": {"V": 9.3, "Al": 9.9, "B": 9.0}}, "ground_state": {"method": "r²SCAN", "program": "our DFT code", "energy_above_hull_meV_per_atom": 53, "magnetic_order": "ferromagnetic"}, "notes_on_the_results": {"notes": ["The remaining notes are on the crystal's structure and ground state.", "DFT often gives a metal weak moments that the real one lacks, so this one's may not be real."]}, "run_times": {"this_property": ["Our DFT code, r²SCAN single point with Bader charges (8 atoms, 1,152 k-points, spin-polarised): 28 s on 16 vCPUs (AMD EPYC)."]}}